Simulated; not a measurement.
{"formula": "Y2NiCu3Ga4", "space_group": "P-4m2", "property": "electric field gradients and quadrupole couplings", "method": {"name": "r²SCAN", "program": "dft", "known_error": "In our tests on 74 crystals, 83 quadrupole couplings of various elements lay typically 10% from the measured ones, and within 25% four times in five, though small ones can be far off."}, "caution": "Some of these results are doubtful; see the notes after them.", "structure": {"cell": {"a": 4.075, "c": 9.992}, "sites": [["Y", "2g", 0, 0.5, 0.2448], ["Ni", "1a", 0, 0, 0], ["Cu", "1b", 0.5, 0.5, 0], ["Cu", "2g", 0, 0.5, 0.6369], ["Ga", "1c", 0.5, 0.5, 0.5], ["Ga", "1d", 0, 0, 0.5], ["Ga", "2g", 0, 0.5, 0.8752]], "relaxed_in": "r²SCAN", "starting_structure": "a calculated one from the Alexandria database"}, "values": {"sites": null}, "ground_state": {"method": "r²SCAN", "program": "dft", "energy_above_hull_meV_per_atom": 25, "magnetic_order": "none"}, "notes_on_the_results": {"notes": ["The gradients are for atoms at rest. Vzz is the tensor's principal value of largest size, in 10²¹ V/m², and η its asymmetry. C_Q is the size of eQVzz/h, for ⁶³Cu, which has spin 3/2 and Q = −220 mb (Stone, IAEA, INDC(NDS)-0833, 2021). A site's number counts its element's sites in the structure's order. None is given as a value, since a gradient at Cu didn't settle.", "At Cu1, Vzz = +0.91 along c and η = 0, so ⁶³Cu has C_Q = 4.82 MHz and its NQR line at 2.41 MHz. A coarser mesh of k-points changes it by 7%.", "The gradient at Cu2 didn't settle, since its Vzz of about +0.23 changes by 0.07 on a coarser mesh of k-points.", "By Löwdin's projections, Cu1's d orbitals hold 9.68 electrons, and dxy + dx²−y² − (dxz + dyz)/2 − dz² is 0.00, with z along the axis of Vzz. These counts move charge from anions to cations, so they compare only between sites with like neighbours, and to about 0.03 electron. A positive imbalance makes Vzz more positive, but uneven p orbitals, which aren't counted, often outweigh it.", "Vzz at other sites: Y +2.30, Ni −0.87, Ga1 −4.52, Ga2 −4.87, Ga3 −1.65.", "At another element's site that isn't called unsure, a coarser mesh of k-points may change the gradient by up to a quarter, or by 0.04 × 10²¹ V/m² where it is small."]}, "run_times": {"this_property": ["r²SCAN single point with electric field gradients (10 atoms, 2,352 k-points): 39 s on 16 vCPUs (AMD EPYC).", "r²SCAN single point with electric field gradients (10 atoms, 1,152 k-points): 1.7 min on 4 vCPUs (AMD EPYC).", "r²SCAN single point (10 atoms, 576 k-points): 66 s on 4 vCPUs (AMD EPYC).", "Together these used 22 vCPU-minutes."]}}